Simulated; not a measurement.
{"property": "capture of carriers at a defect's level", "host": "4H-SiC", "formula": "SiC", "space_group": "P6_3mc", "defect": "Ga on a site of Si next to Si on a site of C", "symbol": "Ga_Si–Si_C", "level": "(+1/0)", "lies_on": "the hexagonal site of Si and the quasi-cubic site of C", "series": ["Capture at the levels of Ga_Si–Si_C in 4H-SiC", "Capture at the (+1/0) level of Ga_Si in 4H-SiC, alone and with a neighbouring defect", "Capture at the (+1/0) level of Si_C in 4H-SiC, alone and with a neighbouring defect"], "method": "Every value is calculated by DFT, and not measured, in our plane-wave PAW DFT code. Each is under its method's name: the screened hybrid HSE06; DD-r²SCAN, which is r²SCAN with a share of 1/ε∞ = 0.151 of unscreened exact exchange; the middle-range hybrid HISS; or plain r²SCAN, whose gap is too narrow. The cell has 160 sites, on r²SCAN's lattice, with a shifted 2×2×2 k-mesh and smooth cutoffs centred on 390 eV (HSE06, DD-r²SCAN, HISS and r²SCAN). Each charge's start came from a search of many sites, shapes and spins in r²SCAN and HSE06, on an earlier build. HSE06 relaxed those starts. To find two states that a downhill path joins, one charge's structure is then given the other charge and relaxed. Each method relaxed both states at those spins, and followed each along the line through the minima, with closed shells kept unpolarised. Lower electronic states were searched for at both minima's structures, and not at the other points. The points take a looser SCF tolerance than the default, which moved a test's energy by under 0.2 meV. Where the carrier leaves its orbital on the defect, the difference of the two curves is extended as a straight line. Levels have Kumagai and Oba's correction (Phys. Rev. B 89, 195205), and count from that method's own band edges. The ions beyond the cell are added, as a second vibration that a point charge displaces, to the relaxation energies, Huang–Rhys factors, light, barriers and cross-sections. Cross-sections follow Alkauskas, Yan and Van de Walle (Phys. Rev. B 90, 075202), on each method's anharmonic curves. All take HSE06's electron–phonon coupling with the bands within 26 meV of the edge, uncorrected for the cell's charge, and a point charge's Sommerfeld factor at HSE06's harmonic mean mass. That analysis is by our own code. There is no spin–orbit coupling, dispersion term, vibrational entropy or narrowing of the gap by vibrations.", "lab_check": {"result": "This kind missed most of the marks that were set before it was compared with measurements. Only its levels passed. The figures are HSE06's, mostly for Si, Ge and GaN, and no gate oxide or silicon nitride was checked.", "levels": "Passed in HSE06 and DD-r²SCAN, and missed in the other two. 55 of 57 were found, and missed by 0.13 eV on average (10% of the gap), and by up to 0.67. DD-r²SCAN's missed by 0.13, HISS's by 0.18 and r²SCAN's by 0.28. Differences within a host missed by 0.14 eV, which is 90% of their mean size, though those over 0.2 eV had the right sign in 93% of pairs. The only three in oxides (Ga₂O₃ and ZnO) were all about 0.4 eV too shallow (34 to 71% of their depth). HSE06's gaps of GaN and AlN are 8% too narrow, and the other hybrids' 5 to 16% too wide. Oxides' gaps may be further off.", "relaxation_energies": "Missed. 20 were too large by 0.17 eV on average (53% of the measured mean), as an offset and not a factor, and the other hybrids' were larger still. In GaN about 0.07 eV of that comes from how the measured ones are defined. Changes within a host were good to 28%, and those over 0.1 eV had the right sign in 96% of pairs. Ten phonon energies were 37% too low, largely as they leave out the ions beyond the cell.", "light": "Missed. All 16 energies were too low, by 0.45 eV on average (17%; DD-r²SCAN's missed by 12% and HISS's by 11%) and by up to 1.3 in ZnO, though changes over 0.2 eV within a host all had the right sign. Ten widths in GaN were within 11% on average, but their order was unreliable.", "cross_sections": "Missed badly. 30 of 44 got a value. The 16 that release under three times their relaxation energy were off by a median factor of 10, and by up to 10⁵. The other 14 were off by a median factor of about 6,000, and by up to 10¹⁰ or more, nearly all too low, as were all 7 at attractive centres.", "barriers": "Missed. The cross-sections' own had a value for only 11, which missed by 0.02 eV on average, or as much as their size. Of the 16 classical barriers on the curves, 8 were under 0.1 eV, and the rest were 0.12 to 2.3 eV. So a high barrier or a small cross-section here doesn't show that the real capture is slow."}, "known_error": "A random sample, of 69 levels of 25 defects, was repeated in HSE06 in a cell about twice as large, at one k-point. In gaps over 2 eV the levels moved by 0.3% of the gap on average, the relaxation energies by 1.5% of their mean and the barriers by 5% of theirs. In narrower gaps those were 1.3%, 7% and 27%, the last mostly in a few cases. Cross-sections typically moved under twofold, but at worst by over 10⁵ (in Ge). By the later, fuller set of those repeats, about one in nine distances between the minima, and one in seven Huang–Rhys factors, moved by 10% or more. Searching 26 crossings in all coordinates changed their barriers by about 20% of their mean, and lowered 5 by over 0.1 eV. In a small cell, VASP's HSE06 repeated 172 sums of the two relaxation energies to 0.3% of their mean in the wider gaps, and to 0.5% in the narrower. In one more it ended in another electronic state, and was 55% higher. A barrier that rests on an extended curve is rough. Searching 61 defects again, with three times the random moves, found a lower state at 7 of their 183 stable charges (4%).", "definitions": "Q is the mass-weighted distance along the straight line from the higher charge's minimum (x = 0) to the lower's (x = 1). A charge's relaxation energy is its energy at the other's structure above its own minimum. Its phonon energy is from the cell's curvature along Q about that minimum, and its Huang–Rhys factor counts the phonons in its relaxation. A barrier on the curves is the least classical energy at which the two states meet, with the carrier at its band's edge. Tunnelling or a crossing off the line can make a real activation energy far lower, and a repulsive centre's field adds to it. Marcus's is (released − λ)²/4λ, for the mean relaxation energy λ, where the two are within twofold. A capture is inverted if it releases more than the final charge's relaxation energy. Light's energies are vertical ones, between the level and that band's edge. They're given where they lie in the gap and both charges keep the carrier on the defect, and don't show that it glows. A width is at half height, for a Gaussian. It takes one vibration along the line for all those in the cell, and so is narrower than they would give wherever soft and stiff ones both take part. A cross-section is for direct capture by many phonons alone, into one final structure, and is the coefficient over √(3kT/m), with the density-of-states mass. It leaves out capture through excited or hydrogen-like states, other vibrations, Auger capture and light, so a real one can be far larger. The carrier is taken to be in its band, though many oxides trap holes by themselves. A host's atom between the sites, with an empty site beside it, has sometimes just swung aside by about 1 Å, with its bonds whole. A small v is a vacancy.", "notes_with_values_in_HSE06_unless_they_name_another_method": ["Some of these results are doubtful; see the notes after them."], "band_gap_eV": {"HSE06": 3.14, "DD-r²SCAN": 3.5, "HISS": 3.68, "r²SCAN": 2.61}, "level_above_valence_band_eV": {"HSE06": 0.62, "DD-r²SCAN": 0.67, "HISS": 0.76, "r²SCAN": 0.3}, "distance_between_the_minima_u½Å": {"HSE06": 0.94, "DD-r²SCAN": 0.87, "HISS": 1.05, "r²SCAN": 0.74}, "longest_move_of_an_atom_Å": {"HSE06": 0.11, "DD-r²SCAN": 0.09, "HISS": 0.13, "r²SCAN": 0.07}, "part_of_each_relaxation_energy_from_ions_beyond_the_cell_eV": 0.09, "states": [{"charge": 1, "net_spin_μB": 0, "structure_in_HSE06": "One Ga lies 0.40 Å from a 4-fold site of Si, with 3 C at 1.93 Å and 1 Si at 2.44 Å. One Si lies on a 4-fold site of C, with 3 Si at 2.16 to 2.17 Å and 1 Ga at 2.44 Å. Those two atoms are 2.44 Å apart.", "relaxation_energy_eV": {"HSE06": 0.33, "DD-r²SCAN": 0.31, "HISS": 0.39, "r²SCAN": 0.25}, "phonon_energy_meV": {"HSE06": 47, "DD-r²SCAN": 49, "HISS": 47, "r²SCAN": 50}, "Huang_Rhys_factor": {"HSE06": 5.9, "DD-r²SCAN": 5.3, "HISS": 7.1, "r²SCAN": 4.0}}, {"charge": 0, "net_spin_μB": 1, "structure_in_HSE06": "One Ga lies 0.36 Å from a 4-fold site of Si, with 3 C at 1.95 Å and 1 Si at 2.30 Å. One Si lies on a 4-fold site of C, with 3 Si at 2.16 Å and 1 Ga at 2.30 Å. Those two atoms are 2.30 Å apart.", "relaxation_energy_eV": {"HSE06": 0.39, "DD-r²SCAN": 0.36, "HISS": 0.46, "r²SCAN": 0.29}, "phonon_energy_meV": {"HSE06": 54, "DD-r²SCAN": 56, "HISS": 55, "r²SCAN": 56}, "Huang_Rhys_factor": {"HSE06": 6.2, "DD-r²SCAN": 5.6, "HISS": 7.5, "r²SCAN": 4.3}}], "electron_capture": {"reaction": "Ga_Si–Si_C(+1) + e⁻ → Ga_Si–Si_C(0)", "centre": "attractive", "energy_released_eV": {"HSE06": 2.52, "DD-r²SCAN": 2.83, "HISS": 2.92, "r²SCAN": 2.31}, "barrier_on_the_curves_eV": {"DD-r²SCAN": "over 2.5", "HISS": "over 2.5", "r²SCAN": "over 2.5"}, "Marcus's_barrier_eV": {"HSE06": "over 2.5", "DD-r²SCAN": "over 2.5", "HISS": "over 2.5", "r²SCAN": "over 2.5"}, "emitted_light_eV": {"HSE06": 2.13, "DD-r²SCAN": 2.47, "HISS": 2.45, "r²SCAN": 2.02}, "its_width_at_0_K_eV": {"HSE06": 0.39, "DD-r²SCAN": 0.38, "HISS": 0.42, "r²SCAN": 0.35}, "absorbed_light_that_frees_the_carrier_eV": {"HSE06": 2.85, "DD-r²SCAN": 3.15, "HISS": 3.31, "r²SCAN": 2.56}, "doubts_on_the_cross_section": "In HSE06 the capture releases over three times its relaxation energy, where one vibration gives far too little, and other routes usually take over. An attractive centre often captures much faster through its hydrogen-like states.", "direct_multiphonon_cross_section_at_300_K_cm²": {"HSE06": "under 1e-24", "DD-r²SCAN": "under 1e-24", "HISS": "under 1e-24", "r²SCAN": "under 1e-24"}, "in_HSE06": {"coupling_eV_per_u½Å": 0.0025, "coupling_taken_at": "Ga_Si–Si_C(0)", "Sommerfeld_factor_at_300_K": 9.5}}, "hole_capture": {"reaction": "Ga_Si–Si_C(0) + h⁺ → Ga_Si–Si_C(+1)", "centre": "neutral", "energy_released_eV": {"HSE06": 0.62, "DD-r²SCAN": 0.67, "HISS": 0.76, "r²SCAN": 0.3}, "barrier_on_the_curves_eV": {"HSE06": 0.08, "r²SCAN": 0.0}, "Marcus's_barrier_eV": {"HSE06": 0.05, "DD-r²SCAN": 0.08, "HISS": 0.07, "r²SCAN": 0.0}, "emitted_light_eV": {"HSE06": 0.29, "DD-r²SCAN": 0.36, "HISS": 0.38}, "absorbed_light_that_frees_the_carrier_eV": {"HSE06": 1.01, "DD-r²SCAN": 1.03, "HISS": 1.23, "r²SCAN": 0.59}, "direct_multiphonon_cross_section_at_300_K_cm²": {"HSE06": 3.7e-15, "DD-r²SCAN": 1.8e-15, "HISS": 2.3e-15, "r²SCAN": 8.8e-15}, "its_range_among_the_hybrids_in_decades": 0.3, "in_HSE06": {"coupling_eV_per_u½Å": 0.056, "coupling_taken_at": "Ga_Si–Si_C(+1)", "Sommerfeld_factor_at_300_K": 1.0, "coefficient_at_300_K_cm³_per_s": 3.4e-08, "cross_section_cm²": {"150 K": 4.6e-15, "450 K": 3.6e-15}, "its_activation_energy_near_300_K_eV": 0.0}}, "agreement_between_methods": {"the_level_lies": {"in the gap's lower half": "HSE06, DD-r²SCAN, HISS and r²SCAN"}, "the_lower_barrier_on_the_curves_is": {"the hole's": "HSE06, DD-r²SCAN, HISS and r²SCAN"}, "the_electron's_capture_is": {"inverted": "HSE06, DD-r²SCAN, HISS and r²SCAN"}, "the_hole's_capture_is": {"inverted": "HSE06, DD-r²SCAN, HISS and r²SCAN"}, "range_of_λ_among_the_hybrids_as_percent_of_its_mean": 24}, "atoms_in_HSE06": {"orbital_that_takes_the_carrier": "By Löwdin's projections at x = 0.5 and one k-point, which can make like atoms differ, it has 35% on Si1 (mostly p), 14% on Ga1 (mostly p), 6% on C3 (mostly p) and 6% on C2 (mostly p), and 4% on the half of the atoms that is furthest from the defect.", "bonds_and_near_distances_that_change_most_Å_from_+1_to_0": ["Ga1–Si1 2.444 → 2.295", "Si6–C2 1.902 → 1.861", "Si5–C3 1.901 → 1.860", "C1–Ga1 1.927 → 1.951", "Si7–C4 1.892 → 1.870", "C2–Ga1 1.930 → 1.952"], "columns": "atom | place at x = 0, in Å from the defect's middle | move to x = 1, in Å | moments at x = 0 and 1, in μB", "nearest_atoms": ["Ga1 | 0.00 1.14 0.43 | 0.00 -0.04 -0.01 | 0.00 0.17", "Si1 | 0.00 -1.14 -0.43 | 0.00 0.10 0.04 | 0.00 0.30", "C1 | 0.00 0.75 2.32 | 0.00 0.02 0.02 | 0.00 0.04", "C2 | 1.66 1.68 -0.40 | 0.01 0.04 0.01 | 0.00 0.05", "C3 | -1.66 1.68 -0.41 | -0.01 0.04 0.01 | 0.00 0.06", "Si2 | 0.00 -0.95 -2.58 | 0.00 -0.03 0.04 | 0.00 0.03", "Si3 | -1.81 -1.98 0.42 | 0.04 -0.02 -0.03 | 0.00 0.03", "Si4 | 1.81 -1.98 0.43 | -0.04 -0.01 -0.03 | 0.00 0.03", "Si5 | -1.57 3.45 0.28 | 0.00 0.00 0.00 | 0.00 0.02", "Si6 | 1.57 3.45 0.28 | 0.00 0.00 0.00 | 0.00 0.02", "C4 | 1.56 -3.69 -0.34 | 0.01 -0.02 0.00 | 0.00 0.04", "Si7 | 3.10 -4.59 0.29 | -0.01 0.00 -0.01 | 0.00 0.01"]}, "curves_in_HSE06": {"columns": "x | Q in u½Å | the cell's energy in eV above its own minimum, of Ga_Si–Si_C(+1) | of Ga_Si–Si_C(0). Brackets mark a point that the curve leaves out, as one charge's electrons are changing their state there or before it, and a dash one that wasn't obtained.", "points": ["-3.35 | -3.16 | 2.597 | 4.843", "-2.45 | -2.32 | 1.399 | 3.192", "-1.60 | -1.51 | 0.598 | 1.880", "-0.76 | -0.72 | 0.137 | 0.899", "0.00 | 0.00 | 0.000 | 0.299", "0.25 | 0.24 | 0.015 | 0.171", "0.50 | 0.47 | 0.060 | 0.077", "0.75 | 0.71 | 0.136 | 0.019", "1.00 | 0.94 | 0.243 | 0.000", "1.67 | 1.58 | 0.696 | 0.149", "2.34 | 2.21 | 1.393 | 0.619", "2.97 | 2.81 | (2.261) | 1.421", "3.62 | 3.42 | – | 2.514"]}, "host_crystal": {"primitive_cell_Å": ["3.0779 0.0000 0.0000", "-1.5390 2.6655 0.0000", "0.0000 0.0000 10.0772"], "supercell_matrix": [[0, 4, 0], [2, -1, -1], [-5, -2, 0]], "nearest_image_Å": 12.3, "means_over_directions_in_r²SCAN": {"optical_permittivity": 6.64, "static_permittivity": 10.0, "mean_longitudinal_optical_phonon_meV": 121}, "masses_of_one_band_and_valley_in_HSE06": {"electron": {"density_of_states": 0.35, "harmonic_mean": 0.34}, "hole": {"density_of_states": 1.6, "harmonic_mean": 0.68}}}, "notes_on_the_results": {"notes_with_values_in_HSE06_unless_they_name_another_method": ["The search for starts, in HSE06 or r²SCAN, met a state a little under its own lowest Ga_Si–Si_C(+1), at this charge or another, in which the host had rearranged further or another defect had formed. That state wasn't taken as a start."]}, "run_times": ["HSE06 relaxation and search for lower electronic states in our DFT code, 3 runs (160 atoms): 21 to 32 s each on one H100.", "HSE06 in our DFT code: both charges' relaxations, the points of both curves, and the searches for lower electronic states (160 atoms): 167 s on one H100.", "HSE06 relaxation of the perfect supercell, and band edges in the primitive cell, in our DFT code (160 atoms): 12 s on one H200.", "HSE06 electron–phonon couplings with the band edges in our DFT code (160 atoms): 89 s on one H100.", "DD-r²SCAN in our DFT code: both charges' relaxations, the points of both curves, and the searches for lower electronic states (160 atoms): 267 s on one H100.", "DD-r²SCAN relaxation of the perfect supercell, and band edges in the primitive cell, in our DFT code (160 atoms): 15 s on one H100.", "HISS in our DFT code: both charges' relaxations, the points of both curves, and the searches for lower electronic states (160 atoms): 260 s on one H100.", "HISS relaxation of the perfect supercell, and band edges in the primitive cell, in our DFT code (160 atoms): 33 s on one H200.", "r²SCAN in our DFT code: both charges' relaxations, the points of both curves, and the searches for lower electronic states (160 atoms): 1,022 s on 32 vCPUs (AMD EPYC 9755).", "r²SCAN relaxation of the perfect supercell, and band edges in the primitive cell, in our DFT code (160 atoms): 17 s on 32 vCPUs (AMD EPYC)."]}